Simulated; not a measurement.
{"formula": "V2Ni9Ga", "space_group": "P4/mmm", "property": "electric field gradients and quadrupole couplings", "method": {"name": "r²SCAN", "program": "our DFT code", "known_error": "In our tests on 74 crystals, none a known magnet or with a U, 83 quadrupole couplings lay typically 10% from the measured ones, but small ones can be far off, and in four salts with nearly degenerate d orbitals Fe's Mössbauer splittings were mostly 1.6 to 3 times too large."}, "notes": ["The gradients are for atoms at rest. Vzz is the tensor's principal value of largest size. A coupling is the size of eQVzz/h, for the isotope's tabulated quadrupole moment Q (Stone, IAEA, INDC(NDS)-0833, 2021). A site's number counts its element's sites in the structure's order.", "The gradient at Ni1, Ni2, Ni3 and Ni4 is less sure than the known error says. In our repeats of gradients over 0.3 × 10²¹ V/m² that passed our other checks, our DFT code's and VASP's sizes differed by over a quarter at 17 of 48 sites of Ni and 12 of 44 of Ir, against 4% of all others.", "The gradients are those of the magnetic state, whose order, uneven filling of the orbitals or slight distortion can give a site a gradient or an asymmetry that the structure's symmetry forbids. Where it makes a site's atoms differ, the largest is given. An NQR line leaves out the hyperfine field of that order, which would split it."], "caution": "Some of these results are doubtful; see the notes after them.", "values": {"sites": {"V": {"Vzz_1e21_V_per_m2": 1.22, "asymmetry": 0.0, "isotope": "51V", "quadrupole_coupling_size_MHz": 1.54, "highest_NQR_line_MHz": 0.33}, "Ni1": {"Vzz_1e21_V_per_m2": -3.15, "asymmetry": 0.0, "isotope": "61Ni", "quadrupole_coupling_size_MHz": 12.3, "highest_NQR_line_MHz": 6.16}, "Ni2": {"Vzz_1e21_V_per_m2": -3.1, "asymmetry": 0.02, "isotope": "61Ni", "quadrupole_coupling_size_MHz": 12.2, "highest_NQR_line_MHz": 6.08}, "Ni3": {"Vzz_1e21_V_per_m2": -3.47, "asymmetry": 0.0, "isotope": "61Ni", "quadrupole_coupling_size_MHz": 13.6, "highest_NQR_line_MHz": 6.8}, "Ni4": {"Vzz_1e21_V_per_m2": -3.84, "asymmetry": 0.31, "isotope": "61Ni", "quadrupole_coupling_size_MHz": 15.0, "highest_NQR_line_MHz": 7.64}, "Ga": {"Vzz_1e21_V_per_m2": 0.5, "asymmetry": 0.0, "Vzz_axis": "along c", "isotope": "69Ga", "quadrupole_coupling_size_MHz": 2.05, "highest_NQR_line_MHz": 1.03}}}, "structure": {"cell": {"a": 3.521, "c": 10.579}, "sites": [["V", "2g", 0, 0, 0.3305], ["Ni", "1c", 0.5, 0.5, 0], ["Ni", "2e", 0, 0.5, 0.5], ["Ni", "2h", 0.5, 0.5, 0.3352], ["Ni", "4i", 0, 0.5, 0.1711], ["Ga", "1a", 0, 0, 0]], "relaxed_in": "r²SCAN", "starting_structure": "a calculated one from the Alexandria database"}, "ground_state": {"method": "r²SCAN", "program": "our DFT code", "energy_above_hull_meV_per_atom": 23, "magnetic_order": "ferromagnetic", "kind_of_order_is_decided_in_this_method": false}, "notes_on_the_results": {"notes": ["By Löwdin's projections, Ga's p orbital along the axis of Vzz holds 0.95 electrons, and the two across it 0.89 each on average. These counts move charge from anions to cations, so they compare only between sites with like neighbours, and to about 0.03 electron. In our tests an imbalance of under 0.2 electron followed the gradient poorly.", "At V, Ni1, Ni2, Ni3 and Ni4, a coarser mesh of k-points may change the gradient by up to a quarter, or by 0.04 × 10²¹ V/m² where it is small.", "The remaining notes are on the crystal's structure and ground state.", "The magnetic order is undecided, since the lowest states are too close to rank with confidence. DFT often gives a metal weak moments that the real one lacks, so this one's may not be real."]}, "run_times": {"this_property": ["Our DFT code, r²SCAN single point with electric field gradients, 2 runs (12 atoms, spin-polarised): 80 s (726 k-points) and 1.7 min (1,352 k-points) on 16 vCPUs (Intel Xeon).", "Our DFT code, r²SCAN single point (12 atoms, 800 k-points, spin-polarised): 1.9 min on 16 vCPUs (Intel Xeon).", "Together these used 78 vCPU-minutes."]}}